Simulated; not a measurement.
{"defect": "a vacancy of O", "passivant": "H", "place": "1.1 Å into the amorphous HfO₂ from interface 1, the upper (001) face of Si under HfO₂", "stack": "HfO₂ on Si(001)", "series": ["the passivants of one O vacancy (at O109, a vacancy of O) in a stack of HfO₂ on Si(001), by the passivant", "H at the O vacancy of amorphous HfO₂ in a stack of HfO₂ on Si(001), by its depth at interface 1, the upper (001) face of Si under HfO₂"], "model": "The clean cell has 237 atoms and is 10.9 × 10.9 Å in the plane. It repeats 17 Å of Si and 14 Å of amorphous HfO₂, with no vacuum. The cell is a periodic stack of 17 Å of Si(001), at its own r²SCAN lattice in the plane, and 14 Å of amorphous HfO₂, of about 10.0 g/cm³. The channel's two faces have 24 Si–O and 4 Si–H bonds, and 2 Si–Si between their own atoms. The film has just enough oxygen to close every shell. The learned potentials NEP89 and PET-MAD melted the film and cooled it over about 160 ps, with restraints that kept the faces' chosen bonds, the layers and a small dipole, and kept it from crystallising. It was chosen from several such quenches for a clean gap and a weak field in the channel, in r²SCAN. r²SCAN made and undid 24 defects in it, to let it settle, and relaxed its atoms and its period. A real interface has many local structures, and this is only one model.", "method": "Plane-wave PAW DFT in our DFT code, with waves that fade out about a cutoff of 510 eV and end at 561, the one k-point (¼, ¼, ¼) and 0.01 eV of Gaussian smearing. The meta-GGA r²SCAN and the screened hybrid HSE06 each relaxed all the atoms, at a fixed lattice. The learned potential PET-MAD, which knows no charge, relaxed 44 starts of the bare defect and 46 with the passivant, and proposed their forms. Rough neutral single points, and then the relaxed states' orbitals, suggested which charges could be stable with the Fermi level between about -1.6 and 2.7 eV on HSE06's scale below. No charge past ±4 was tried, nor past ±2 in a cell that differs from the clean one only by an O atom or an added H. r²SCAN relaxed the likeliest forms, and any that were built by rule, with the charge +2, +1, 0, −1 or −2 when bare and +1, 0 or −1 with the passivant. In each charge that the bare defect or the passivated one held, it also relaxed any new form among the lowest two that another learned potential found from those forms and 32 or more distortions. For the bare and the passivated defect that search had two rounds, whose starts and forms are counted together, repeats included. The second had more and other distortions, and handed up to twice as many forms to r²SCAN. HSE06 relaxed the lowest of them, and further starts. Each charge's lowest state was then solved again with a free spin and a search for lower electronic states. A charge counts only if it stays at the defect, and its periodic images are removed by this study's own solution of Komsa and Pasquarello's model for layered dielectrics. The single points are only of the charges that HSE06 holds. So small a cell can't show a shallow level. A layer's band edges are calculated apart, in the same functional on a k-mesh, and lined up by the potential at its inner atoms. They are the bulk material's, and lack a thin layer's confinement, though a monolayer's are those of the lone sheet. A crystal's have r²SCAN's shift from spin–orbit coupling, which nothing else has, and a glass's lie in the tails of its bands. No energy has vibrations or temperature.", "known_errors": "Against 10 measured activation energies of H₂'s reaction with dangling bonds and of the H's loss, with zero-point terms, HSE06 was 0.35 eV off on average (16% of their size). That missed our marks, but beat predicting no change between like cases. The others' mean misses were: HISS 0.36 eV (17%), r²SCAN 0.39 eV (18%). At the Si and Ge of a channel, its barriers counted from H₂ in the gas were on average 0.33 eV too low (21%), and its energies to free an H atom 0.48 eV too high (18%). Some of the measured barriers count from H₂ dissolved in the oxide, which could move that first error by 0.1 eV (6%) either way. Those are all in Si, SiGe, SiC or SiO₂, and no other material's, passivant's or step's energy was checked. r²SCAN's anharmonic X–H stretches were on average 2.6% from 12 measured ones, some of them on free surfaces. That failed our check, as it did no better between like cases than predicting no change. Against 10 measured levels of dangling bonds at Si and SiC under SiO₂, HSE06 was 0.58 eV off on average (28% of the gap). That failed our check, as it did no better between like cases than predicting no change. On Si its +1/0 levels were on average 0.31 eV too low (28%), and its 0/−1 levels 0.13 eV too high (12%). On SiC those of a C adatom over a second-layer C, which may not be the measured centre, were 2.01 eV too high (62%). Against 46 measured levels of main-group defects in bulk crystals, placed in the middle of such stacks' channels, HSE06 gave a value for 43, and was 0.13 eV off on average (7% of the gap). That missed our marks, but beat predicting no change between like cases. Against 24 measured levels of transition metals placed likewise, HSE06 was 0.18 eV off on average (13% of the gap). That passed our check. Against 9 measured levels in insulators, which are less surely assigned, HSE06 gave a value for 7, and was 0.54 eV off on average (8% of the insulator's calculated gap), mostly too low. That missed our marks, but beat predicting no change between like cases. Against 36 measured valence offsets at insulators, HSE06 was 0.73 eV off on average (36% of their size), mostly too low. That missed our marks, but beat predicting no change between like cases. HSE06's isotropic hyperfine couplings were a median of 22% from 9 measured ones. That missed our marks, but beat predicting no change between like cases. This stack's HSE06 barrier for holes from Si into amorphous HfO₂, as a mean over its interfaces, is 0.20 eV (8%) under the median of 6 laboratories' measurements, which span 0.6 eV. This stack's HSE06 barrier for electrons from the valence edge of Si into amorphous HfO₂, as a mean over its interfaces, is 0.07 eV (2%) under one laboratory's measurement. A 4×4 k-mesh moved r²SCAN's formation energies of seven defects by up to 0.03 eV (about 1%) in a stack on Si that is 12 Å wide, and a Si vacancy's by 0.18 eV (about 5%) in one of 11 Å. The search for forms had one round unless the method says two, and it can miss a lower one, above all in a glass. After one round, a harder search put some charge over 0.1 eV lower in r²SCAN in 18 of 70 random defects, by 0.55 eV on average (19% of those formation energies) and up to 1.3. After two, a third round did so in 8 of 50 others, by 0.47 eV on average (23% of those formation energies) and up to 1.0. A state with fewer than two unpaired electrons had our DFT code's light search for lower electronic states, and its standard one lowered none of 180 such states. In 139 defects, VASP's r²SCAN levels on the same structures differed by 0.02 eV on average (0.8% of the first layer's HSE06 gap). In 73 cases drawn at random, a wider search from another seed found a passivated form over 0.1 eV lower in r²SCAN for 21, by up to 3.44 eV (74% of its binding energy). In 69 cases, VASP's r²SCAN binding energy on the same structures differed by 0.03 eV on average (0.5%).", "notes": ["The lone interstitial: In HSE06's charge +1 it brings the new bonds O131–Hf215 and O233–H238.", "Bare: No vacancy was annealed. An ionic glass can close up around an ionised one, so charge +2 may reach lower forms, which would raise its levels. In two bulk cells of amorphous IGZO, anneals gained 0.5 to 0.9 eV, though much of that may have been the glass's own ageing.", "Bare: Other charges were tried only in r²SCAN, which gave none that HSE06 took up. This cell can't show a shallow level.", "Bare: The defect may have further levels in its own layer's wider gap, since a charge whose orbital lies in the bands of Si can't be kept on it here.", "With the passivant: In HSE06 these atoms have left their sites in the clean stack, by up to 1.6 Å: in charge −1, H238. The energies and levels of such a charge include that rearrangement.", "With the passivant: The defect may have further levels in its own layer's wider gap, since a charge whose orbital lies in the bands of Si can't be kept on it here.", "With the passivant: In charge −1 it lies 0.1 Å into the Si from interface 1, the upper (001) face of Si under HfO₂.", "With the passivant: At a level outside the gap of Si, one of the two charges would in time give its carrier to those bands. It stays at the defect here, since this thin cell's gap is wider or its own atoms hold it."], "conventions": "Edges, levels and orbitals count from each functional's own valence edge of Si, where that layer comes nearest to the bare defect, though a lone interstitial inside that layer counts from the edge at its own place. A built-in field makes that edge vary with depth, which moves any energy that changes the charge. A binding energy is what it takes to remove the passivant, and a reaction energy is negative where passivation gives energy off. An energy at an edge or at mid-gap has the Fermi level there in Si, and each defect in its lowest held charge. Atoms keep their numbers in the clean stack, added ones follow those, and z runs across the layers. Each near atom is at its periodic image nearest the defect, so a bond may cross the cell's edge. An IAO charge is an atom's charge in our DFT code's intrinsic atomic orbitals.", "band_edges_eV": {"HSE06": {"Si": {"valence": 0.0, "conduction": 1.13}, "amorphous HfO₂": {"valence": -2.21, "conduction": 3.35}}, "HISS": {"Si": {"valence": 0.0, "conduction": 1.41}, "amorphous HfO₂": {"valence": -2.53, "conduction": 3.83}}, "TASK": {"Si": {"valence": 0.0, "conduction": 1.0}, "amorphous HfO₂": {"valence": -1.94, "conduction": 3.38}}, "r²SCAN": {"Si": {"valence": 0.0, "conduction": 0.76}, "amorphous HfO₂": {"valence": -1.7, "conduction": 2.75}}, "G₀W₀ from HSE06, in the bulk crystal, on HSE06's scale, with no like correction to the defect's levels": {"known_error": "G₀W₀'s edges aren't shown to be better than the hybrids'. It has no vertex terms or vibrations, its gap of Si is 1.41 eV, or 26% over the 1.12 measured at room temperature, and a start from r²SCAN made seven crystals' gaps 6 to 15% narrower.", "Si": {"valence": -0.55, "conduction": 0.86}}}, "binding_energy_eV": {"against a free H atom": {"with both in charge 0": {"HSE06": 1.54, "HISS": 1.54, "r²SCAN": 1.73}, "at the valence edge": {"HSE06": 3.07, "HISS": 3.36, "r²SCAN": 2.91}, "at mid-gap": {"HSE06": 2.51, "HISS": 2.65, "r²SCAN": 2.53}, "at the conduction edge": {"HSE06": 2.08, "HISS": 2.07, "r²SCAN": 2.15}}, "against interstitial H, as found at one place 6.9 Å into the amorphous HfO₂": {"at the valence edge, where HSE06 gives that the charge +1": {"HSE06": 0.07, "r²SCAN": 0.15}, "at mid-gap, where HSE06 gives that the charge +1": {"HSE06": 0.07, "r²SCAN": 0.15}, "at the conduction edge, where HSE06 gives that the charge +1": {"HSE06": 0.2, "r²SCAN": 0.15}}}, "reaction_energy_at_mid-gap_eV": {"exchanging atoms with H₂ molecules": {"HSE06": -0.25, "HISS": -0.39, "r²SCAN": -0.2}}, "effect on the gap of Si": {"bare, it is neutral across the gap; with the passivant, it has a deep level in the gap": ["HSE06", "HISS", "TASK"], "bare, it is neutral across the gap; with the passivant, it has the charge +1 across the gap, as a fixed charge or an ionised donor": ["r²SCAN"]}, "lowest_held_charges_as_the_Fermi_level_rises_through_that_gap": {"bare": {"HSE06": ["0"], "HISS": ["0"], "TASK": ["0"], "r²SCAN": ["0"]}, "passivated": {"HSE06": ["+1", "−1"], "HISS": ["+1", "−1"], "TASK": ["+1", "−1"], "r²SCAN": ["+1"]}}, "charge_transition_levels_eV": {"bare": "No deep level was found.", "passivated": {"+1/0, which are never the lowest together in HSE06": {"HSE06": 1.53, "HISS": 1.81, "TASK": 1.4, "r²SCAN": 1.18}, "+1/−1": {"HSE06": 1.06, "HISS": 1.35, "TASK": 0.93, "r²SCAN": 0.79}, "0/−1, which are never the lowest together in HSE06": {"HSE06": 0.59, "HISS": 0.88, "TASK": 0.46, "r²SCAN": 0.39}}}, "agreement_of_the_functionals": {"spread_of_the_binding_energy_at_mid-gap": "0.14 eV, or 6% of HSE06's binding energy", "all_give_the_reaction_with_the_elements_one_sign": true}, "bare_at_mid-gap_in_HSE06": [{"charge": "0", "net_spin_moment_mu_B": 0, "atoms": [{"atom": "Si98", "bonds_angstrom": {"O105": 1.766, "Si90": 2.418, "Si89": 2.434, "Hf141": 3.08}, "bond_angles_degrees": [100.4, 105.7, 109.1, 111.8, 112.6, 116.4], "iao_charge": 0.16, "iao_charge_in_the_clean_stack": 1.03}, {"atom": "Hf141", "bonds_angstrom": {"O227": 1.964, "O189": 2.013, "O164": 2.086, "O145": 2.161, "O108": 2.175, "Si98": 3.08}, "iao_charge": 1.46, "iao_charge_in_the_clean_stack": 1.53}, {"atom": "Hf138", "bonds_angstrom": {"O177": 2.038, "O144": 2.042, "O200": 2.062, "O226": 2.187, "O214": 2.212, "O189": 2.319, "O105": 2.49}, "iao_charge": 1.49, "iao_charge_in_the_clean_stack": 1.54}], "distances_across_the_defect_angstrom": {"Si98–Hf141": 3.08, "Si98–Hf138": 3.36, "Hf141–Hf138": 3.6}, "new_bonds_angstrom": {"Si98–Hf141": 3.08}, "largest_move_of_a_host_atom_angstrom": {"within 5 Å": 0.38, "beyond": 0.11}, "included_correction_for_periodic_images_eV": -0.01}], "passivated_in_HSE06": [{"charge": "+1", "net_spin_moment_mu_B": 0, "atoms": [{"atom": "H238", "bonds_angstrom": {"Si98": 1.553, "Hf141": 2.184}, "bond_angles_degrees": [173.0], "iao_charge": -0.24}], "new_bonds_angstrom": {"Si98–H238": 1.55, "Hf141–H238": 2.18}, "largest_move_of_a_host_atom_angstrom": {"within 5 Å": 0.18, "beyond": 0.09}, "included_correction_for_periodic_images_eV": 0.01, "near_atoms_angstrom": {"H238": [-0.42, -0.23, -0.66], "Si98": [0.29, 0.44, -1.86], "Hf141": [-1.65, -1.15, 0.9], "O105": [1.36, 1.42, -1.0], "Hf138": [1.46, 0.72, 1.71], "O189": [-0.43, -0.43, 2.32], "O226": [1.78, -1.39, 1.25], "O144": [-0.03, 2.11, 1.88], "O227": [-2.87, 0.36, 1.1], "O164": [-0.87, -3.08, 0.91], "Si90": [1.37, -1.27, -3.08], "O108": [-2.87, -2.1, -0.61], "Hf224": [1.13, -3.36, 1.09], "Si89": [-1.33, 1.58, -3.16], "O177": [3.46, 0.53, 1.48], "Si103": [2.49, 2.63, -1.48], "O110": [-2.6, 2.91, -0.4]}}, {"charge": "0", "net_spin_moment_mu_B": 1, "atoms": [{"atom": "H238", "bonds_angstrom": {"Si98": 1.72, "Hf141": 2.035, "Hf138": 2.262}, "bond_angles_degrees": [110.7, 124.6, 124.7], "iao_charge": -0.23}, {"atom": "Si98", "bonds_angstrom": {"O105": 1.718, "H238": 1.72, "Si90": 2.372, "Si89": 2.383}, "bond_angles_degrees": [79.6, 107.5, 108.8, 110.6, 117.5, 127.8], "iao_charge": 0.48, "iao_charge_in_the_clean_stack": 1.03}], "new_bonds_angstrom": {"Si98–H238": 1.72, "Hf138–H238": 2.26, "Hf141–H238": 2.03}, "largest_move_of_a_host_atom_angstrom": {"within 5 Å": 0.17, "beyond": 0.07}, "hirshfeld_spins": {"Si98": 0.28, "Hf141": 0.18, "Hf138": 0.07, "H238": 0.07}, "hyperfine_couplings_MHz": [{"atom": "Si98", "isotope": "Si-29", "isotropic": -157.7, "principal_values": [-214.8, -130.0, -128.3]}, {"atom": "H238", "isotope": "H-1", "isotropic": 94.8, "principal_values": [82.7, 90.9, 111.0]}, {"atom": "Si89", "isotope": "Si-29", "isotropic": -34.7, "principal_values": [-42.3, -32.4, -29.3]}, {"atom": "Hf138", "isotope": "Hf-177", "isotropic": 30.7, "principal_values": [25.9, 27.2, 39.2]}], "localised_orbitals": [{"eV": 0.49, "spin": "up", "filling": 1.0, "share_on_the_near_atoms": 0.75, "largest_shares": {"Si98": 0.23, "H238": 0.16, "Hf141": 0.1, "Si89": 0.06}}], "included_correction_for_periodic_images_eV": 0.0}, {"charge": "−1", "net_spin_moment_mu_B": 0, "atoms": [{"atom": "H238", "bonds_angstrom": {"Si98": 1.774, "Hf141": 2.027}, "bond_angles_degrees": [96.2], "iao_charge": -0.23}, {"atom": "O123", "bonds_angstrom": {"Si5": 1.637, "Hf169": 2.074}, "bond_angles_degrees": [137.5], "iao_charge": -0.87, "iao_charge_in_the_clean_stack": -0.88}, {"atom": "Hf211", "bonds_angstrom": {"O181": 1.989, "O184": 1.995, "O131": 2.047, "O175": 2.048, "O202": 2.088}, "iao_charge": 1.54, "iao_charge_in_the_clean_stack": 1.56}], "new_bonds_angstrom": {"Si98–H238": 1.77, "Hf141–H238": 2.03}, "broken_bonds_angstrom": {"O123–Hf211": 2.96}, "largest_move_of_a_host_atom_angstrom": {"within 5 Å": 0.49, "beyond": 0.34}, "included_correction_for_periodic_images_eV": 0.03}], "hydrogen's_vibrations_in_r²SCAN": {"charge": "+1", "harmonic_modes_of_its_H_with_all_other_atoms_held_per_cm": [577, 712, 1933], "their_zero_point_energy_eV": {"H": 0.2, "D": 0.141}}, "higher_forms_with_the_passivant": {"charge +1": {"HSE06": [{"eV_higher": 0.07, "net_spin_moment_mu_B": 0, "new_bonds_angstrom": {"Si98–H238": 1.52, "Hf141–O226": 2.11, "Hf141–H238": 2.17}, "broken_bonds_angstrom": {"O114–Hf154": 3.18, "O132–Hf135": 2.84, "Hf163–O177": 2.84, "Hf166–O226": 3.71}}], "r²SCAN": [{"eV_higher": 0.16, "net_spin_moment_mu_B": 0, "new_bonds_angstrom": {"Si98–H238": 1.53, "Hf141–O226": 2.13, "Hf141–H238": 2.16}, "broken_bonds_angstrom": {"O114–Hf154": 3.13, "Hf166–O226": 3.67}}, {"eV_higher": 0.25, "net_spin_moment_mu_B": 0, "new_bonds_angstrom": {"Si98–Hf141": 3.02, "O164–H238": 0.97}, "broken_bonds_angstrom": {"O164–Hf168": 3.57}}, {"eV_higher": 0.45, "net_spin_moment_mu_B": 0, "new_bonds_angstrom": {"Si98–Hf141": 3.02, "O227–H238": 0.98}}, {"eV_higher": 0.71, "net_spin_moment_mu_B": 0, "new_bonds_angstrom": {"Si98–Hf141": 3.03, "O226–H238": 0.97}}, {"eV_higher": 0.75, "net_spin_moment_mu_B": 0, "new_bonds_angstrom": {"Si98–Hf141": 3.08, "O110–H238": 0.99, "Hf146–O203": 2.71}}, {"eV_higher": 1.45, "net_spin_moment_mu_B": 0, "new_bonds_angstrom": {"Si98–Hf141": 3.05, "O105–H238": 0.99}}]}, "charge 0": {"HSE06": [{"eV_higher": 0.18, "net_spin_moment_mu_B": 1, "new_bonds_angstrom": {"Si98–H238": 1.66, "Hf141–H238": 2.05}}], "r²SCAN": [{"eV_higher": 0.19, "net_spin_moment_mu_B": 1, "new_bonds_angstrom": {"Si98–H238": 1.65, "Hf141–H238": 2.04}}, {"eV_higher": 0.59, "net_spin_moment_mu_B": 1, "new_bonds_angstrom": {"Si98–Hf141": 2.89, "O105–H238": 0.98}, "broken_bonds_angstrom": {"Si98–O105": 3.07}}]}, "charge −1": {"r²SCAN": [{"eV_higher": 0.27, "net_spin_moment_mu_B": 0, "new_bonds_angstrom": {"Hf138–H238": 1.94, "Hf141–H238": 1.89}}, {"eV_higher": 0.79, "net_spin_moment_mu_B": 0, "new_bonds_angstrom": {"Si98–Hf141": 2.75, "O105–H238": 1.01}, "broken_bonds_angstrom": {"Si98–O105": 3.07}}]}}, "run_times": ["r²SCAN relaxation in our DFT code, 32 runs (236 to 238 atoms): 120 to 1,095 s each on 16 vCPUs (AMD EPYC, AMD EPYC 9755, Intel Xeon, Intel Xeon 6975P-C).", "search of the defect's forms with the learned potential PET-MAD, 6 runs (236 to 238 atoms): 144 to 557 s each on 16 vCPUs (AMD EPYC, Intel Xeon).", "r²SCAN single point with a search for lower states in our DFT code, 4 runs (236 to 238 atoms): 243 to 500 s each on 16 vCPUs (AMD EPYC, Intel Xeon).", "r²SCAN rough single points on the proposed forms in our DFT code, 12 runs (236 to 238 atoms): 51 to 443 s each on 16 vCPUs (AMD EPYC, AMD EPYC 9755, Intel Xeon, Intel Xeon 6975P-C).", "relaxations with a learned potential, and not DFT, 13 runs (236 to 238 atoms): 7 to 21 s each on one shared H100.", "HSE06 relaxation in our DFT code, 6 runs (236 to 238 atoms): 655 to 2,845 s each on 16 vCPUs (AMD EPYC, Intel Xeon).", "HSE06 single point with a search for lower states in our DFT code, 4 runs (236 to 238 atoms): 1,194 to 2,957 s each on 32 vCPUs (AMD EPYC, AMD EPYC 9755, Intel Xeon).", "HISS single point with a search for lower states in our DFT code, 2 runs (236 to 237 atoms): 1,365 to 2,633 s each on 32 vCPUs (AMD EPYC, AMD EPYC 9755).", "TASK single point with a search for lower states in our DFT code, 2 runs (236 to 237 atoms): 240 to 376 s each on 16 vCPUs (AMD EPYC, Intel Xeon).", "r²SCAN relaxation in our DFT code, 23 runs (237 atoms): 13 to 27 s each on one H100.", "r²SCAN single point with a search for lower states in our DFT code, 3 runs (237 atoms): 16 to 19 s each on one H100.", "HSE06 relaxation in our DFT code, 5 runs (237 atoms): 22 to 44 s each on one H100.", "HSE06 single point with a search for lower states in our DFT code, 3 runs (237 atoms): 60 to 70 s each on one H100.", "HISS single point with a search for lower states in our DFT code, 3 runs (237 atoms): 78 to 79 s each on one H100.", "TASK single point with a search for lower states in our DFT code, 3 runs (237 atoms): 16 to 25 s each on one H100.", "r²SCAN displacements of hydrogen in our DFT code (237 atoms): 374 s on 16 vCPUs (AMD EPYC 9755)."]}